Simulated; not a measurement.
{"formula": "Ta2W2O11", "space_group": "R-3m", "property": "Seebeck coefficient against doping and temperature", "of": {"carriers": "electrons"}, "method": {"name": "Boltzmann equation at a constant relaxation time, on r²SCAN's bands with spin–orbit coupling and without rVV10", "program": "The DFT code and BoltzTraP2 26.3.1", "known_error": "In our only tests with gaps over 1 eV in r²SCAN, on three oxides and TiCoSb, whose gaps reach 2.2 eV, it fell short of all 14 measured coefficients, typically by a third. Our checks add no k-points between the lines that a note describes, so a value can occasionally be off by several times what they show, above all where many bands cross near an edge, as in a supercell."}, "notes": ["Each mass is that of one parabolic band with as many electrons and the same conductivity or Seebeck coefficient.", "The values without an axis are for grains of all orientations side by side.", "While one sign of carrier conducts, the coefficient depends on how the relaxation time changes with energy, and not on its length. The second set of values has scattering in proportion to the density of states, which in doped crystals missed measurements by more, nearly always falling short, and sometimes had the wrong sign.", "Doping only moves the Fermi level in the static crystal's bands, which is crude at 10²¹ per cm³. Phonon drag and polarons are left out, and whether the crystal can be so doped or so heated isn't calculated.", "The remaining notes are on the crystal's structure and ground state.", "In a wide-gap oxide of Ti, V, Nb, Ta, Mo or W, the gap in r²SCAN+rVV10 is typically 0 to 15% below the measured edge of absorption, by our tests.", "With spin–orbit coupling a gap in r²SCAN+rVV10 is usually too narrow, so it needn't be nearer the real one than the gap without."], "caution": "Some of these results are doubtful; see the notes after them.", "structure": {"cell": {"a": 5.644, "c": 24.981}, "sites": [["Ta", "6c", 0, 0, 0.1271], ["W", "6c", 0, 0, 0.3843], ["O", "6c", 0, 0, 0.3153], ["O", "9d", 0.5, 0, 0.5], ["O", "18h", 0.1611, 0.8389, 0.0754]], "relaxed_in": "r²SCAN+rVV10", "starting_structure": "a calculated one from the Open Quantum Materials Database"}, "values": {"net_doping_per_cm3": [1e+18, 1e+19, 1e+20, 1e+21], "seebeck_coefficient_microvolt_per_K": {"300 K": [-464, -270, -108, -39], "600 K": [-566, -370, -188, -87], "900 K": [-641, -444, -256, -127]}, "seebeck_coefficient_with_scattering_by_density_of_states_microvolt_per_K": {"300 K": [-408, -215, -57, 11], "600 K": [-496, -300, -117, 0], "900 K": [-555, -358, -168, -28]}, "seebeck_coefficient_by_axis_microvolt_per_K": {"a": {"300 K": [-466, -272, -111, -40], "600 K": [-571, -375, -193, -89], "900 K": [-647, -450, -262, -131]}, "c": {"300 K": [-451, -256, -84, -28], "600 K": [-530, -333, -144, -37], "900 K": [-585, -387, -195, -53]}}, "conductivity_over_relaxation_time_1e18_per_ohm_m_s": {"300 K": [0.036, 0.36, 3.2, 18], "600 K": [0.03, 0.3, 2.8, 18], "900 K": [0.025, 0.25, 2.3, 17]}, "conductivity_over_relaxation_time_by_axis_1e18_per_ohm_m_s": {"a": {"300 K": [0.047, 0.46, 4.2, 26], "600 K": [0.04, 0.4, 3.7, 25], "900 K": [0.034, 0.33, 3.2, 24]}, "c": {"300 K": [0.016, 0.15, 1.2, 3.0], "600 K": [0.011, 0.11, 0.87, 2.8], "900 K": [0.0071, 0.07, 0.61, 2.5]}}, "fermi_level_above_the_conduction_band_bottom_eV": {"300 K": [-0.07, -0.01, 0.08, 0.31], "600 K": [-0.21, -0.09, 0.05, 0.28], "900 K": [-0.38, -0.2, -0.01, 0.25]}, "conductivity_mass_in_electron_masses": {"300 K": [0.78, 0.78, 0.87, 1.5], "600 K": [0.93, 0.94, 1.0, 1.6], "900 K": [1.1, 1.1, 1.2, 1.7]}, "seebeck_mass_in_electron_masses": {"300 K": [0.8, 0.8, 0.85, 1.3], "600 K": [0.88, 0.88, 0.93, 1.5], "900 K": [1.0, 1.1, 1.1, 1.6]}, "highest_power_factor_over_relaxation_time_1e10_W_per_m_K2_s": {"300 K": 3.8, "600 K": 13, "900 K": 27}, "doping_at_that_power_factor_per_cm3": {"300 K": 7e+19, "600 K": 1e+21, "900 K": 1e+21}, "seebeck_coefficient_at_that_power_factor_microvolt_per_K": {"300 K": -132, "600 K": -87, "900 K": -127}, "with_a_coefficient_of_at_least_100_microvolt_per_K": {"highest_power_factor_over_relaxation_time_1e10_W_per_m_K2_s": {"600 K": 11}, "doping_at_that_power_factor_per_cm3": {"600 K": 5e+20}, "seebeck_coefficient_at_that_power_factor_microvolt_per_K": {"600 K": -100}}, "gap_of_these_bands_eV": 3.21}, "ground_state": {"method": "r²SCAN+rVV10", "program": "dft", "energy_above_hull_meV_per_atom": 58, "magnetic_order": "none"}, "notes_on_the_results": {"notes": ["The bands have a gap of 3.21 eV, against a gap of 3.37 eV without spin–orbit coupling.", "Within 0.3 eV of their bottom, the conduction bands have minima at Γ (one valley) and at Γ (one valley, 0.25 eV higher).", "The sums count the calculated bands' states within 1.2 eV of the band edges, with BoltzTraP2's limit on the Fermi function's argument (fd._FD_XMAX) set to 60. For the second set, our script finds the mean squared velocity at each energy in bins of 0.005 meV, on up to eight randomly shifted k-meshes.", "BoltzTraP2 interpolated the bands from 319 k-points that symmetry leaves distinct, and misses further points near the edges by about 1 meV. The crystal's lattice planes lie up to 8.3 Å apart, so each k-point near a band edge was put on a line of 16 across the zone, at right angles to those planes. As a check, the sums were repeated with lines of half as many, and with a Fourier series that is smoother from one line to the next, each time with other random shifts. That changes the given tables of Seebeck coefficients and conductivities by 1% or less, with a coefficient's size taken as at least 86 μV/K and at most 500.", "The highest power factor is sought among the dopings of 10¹⁷ to 10²¹ per cm³ that give the coefficient the carriers' own sign, and leave the Fermi level within 0.5 eV of the gap. At 600 and 900 K it is still rising at one of those limits. At 600 K its coefficient is under 100 μV/K in size, so the carriers' own conduction of heat would leave a poor thermoelectric."]}, "run_times": {"this_property": ["r²SCAN single point, 2 runs (15 atoms): 7 s (49 k-points) and 10 s (196 k-points) on 4 vCPUs (AMD EPYC).", "r²SCAN single point with band energies, 2 runs (15 atoms, 49 k-points): 8 s (bands at 12 k-points) and 11 s (bands at 35 k-points) on 4 vCPUs (AMD EPYC).", "r²SCAN+SOC single point with band energies, 4 runs (15 atoms, 49 k-points): from 8 s (bands at 8 k-points) to 67 s (bands at 193 k-points) on 16 vCPUs, summing to 1.9 min.", "BoltzTraP2, band interpolation and Boltzmann transport, 3 runs (15 atoms, 13 bands): from 22 s (319 irreducible k-points) to 25 s (175 irreducible k-points) on 4 vCPUs (Intel Xeon), summing to 71 s.", "BoltzTraP2, band interpolation and search for valleys (15 atoms, 13 bands, 132 irreducible k-points): 3 s on 4 vCPUs (AMD EPYC).", "Together these used 37 vCPU-minutes."]}}